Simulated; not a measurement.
{"formula": "MgCrPuO6", "space_group": "P2_1/c", "property": "band gap", "method": {"name": "HSE06, without phonons or spin–orbit coupling", "program": "dft", "known_error": "We have no test on such magnets, and in our tests on four magnetic dioxides of actinides HSE06 missed the measured gap by 0.3 eV on average."}, "notes": ["Whether the gap is direct is judged in the zone of the magnetic cell, which is twice as large as the crystal's primitive cell and folds its bands.", "Excitations within a partly filled d shell can absorb light far below this gap.", "Spin–orbit coupling, which is left out, splits a partly filled f shell, and may change this gap markedly.", "The remaining notes are on the crystal's structure and ground state.", "A partly filled 5f shell has several states in r²SCAN, and a calculation can end in one that is up to 0.1 eV per atom above the lowest, with another gap and another ranking of the magnetic orders. An order of the 5f electrons can distort a crystal far more here than it really does: in our tests it strained a cubic one by 3.5%.", "r²SCAN puts the filled 5f levels of plutonium too high and the empty ones too low, so the real gap may be much wider than r²SCAN's, as it was by 1.5 to 2 eV in our tests of three dioxides.", "r²SCAN can choose the wrong magnetic order, or give one to a crystal that really has none."], "caution": "The crystal's structure or ground state is in some doubt; see the notes after the results.", "structure": {"cell": {"a": 4.957, "b": 9.1, "c": 9.523, "beta": 93.19}, "sites": [["Mg", "4e", 0.2478, 0.0866, 0.25], ["Cr", "4e", 0.252, 0.0527, 0.7505], ["Pu", "4e", 0.2514, 0.7498, 0.5006], ["O", "4e", 0.0206, 0.5916, 0.651], ["O", "4e", 0.0612, 0.2478, 0.121], ["O", "4e", 0.0766, 0.5704, 0.1367], ["O", "4e", 0.4274, 0.5703, 0.3635], ["O", "4e", 0.4356, 0.2486, 0.3773], ["O", "4e", 0.4777, 0.5926, 0.8495]], "relaxed_in": "r²SCAN", "starting_structure": "a calculated one from the Alexandria database"}, "values": {"band_gap_eV": 2.51, "gap_type": "direct", "least_direct_gap_eV": 2.51, "band_gap_with_spin_orbit_eV": null}, "ground_state": {"method": "r²SCAN", "program": "dft", "energy_above_hull_meV_per_atom": 191, "band_gap_eV": 0.72, "band_gap_with_spin_orbit_eV": 0.65, "magnetic_order": "antiferromagnetic", "kind_of_order_is_decided_in_this_method": false}, "notes_on_the_results": {"notes": ["HSE06 with spin–orbit coupling isn't set up here for magnets. The change that the coupling makes in r²SCAN would leave a gap of 2.44 eV, but what it does to this partly filled shell there needn't hold in HSE06.", "The remaining notes are on the crystal's structure and ground state.", "The crystal's structure is within 0.1 Å of space group C2/c.", "The crystal's relaxation began in space group P-31c with 18 atoms in the primitive cell, and didn't keep that symmetry.", "The ground state's moments on plutonium are the spins alone, without the orbital moments that spin–orbit coupling brings. The real moments on plutonium, and their order, may be quite different, or they may vanish.", "The magnetic order is undecided, since the states that were compared may fill their orbitals differently.", "Against the structure on which the magnetic orders were first compared, the lowest one's relaxation strains the crystal by up to 4.7% and shifts atoms by up to 0.27 Å.", "The ground state's band edges weren't searched for again with spin–orbit coupling, so its gap with that may be too wide."]}, "run_times": {"this_property": ["HSE06 single point with band energies, 2 runs (72 atoms, 4 k-points, bands at 4 k-points, spin-polarised): 14 to 34 min each on 32 vCPUs.", "PBEsol+U single point, 2 runs (72 atoms, 6 k-points, spin-polarised): 93 s to 2.0 min each on 16 vCPUs (Intel Xeon).", "PBEsol+U search for the lowest filling of the orbitals (72 atoms, 6 k-points, spin-polarised, light settings): 18 min on 16 vCPUs (Intel Xeon).", "Together these used 32 vCPU-hours."]}}